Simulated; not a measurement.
{"formula": "MgMnAu2O6", "space_group": "C2/c", "property": "magnetic ground state among collinear orders", "method": {"name": "r²SCAN+U (U = 1.7 eV on Mn)", "program": "dft", "known_error": "On oxides and halides with a U in our tests, it told rightly whether a magnet has a net moment or is an antiferromagnet in 158 of 184, missed measured ordered moments by 0.3 μB on average, and gave an order to 10 of 11 that really have none. Its competing phases and elements may have used any of our builds. Put on one zero, their energies agreed within 0.13 meV per atom in nine of ten, but about one magnetic run in fifty ended in another state."}, "notes": ["The moments are spins alone, and a site's is that within a sphere whose radius is about 0.4 of its atom's shortest bond.", "A label such as O3 counts that element's sites, in the structure's order.", "The values with spin–orbit coupling rest on a further run, with no atom moved and the spins started along c. All the others leave it out.", "In our tests on oxides, the gap in r²SCAN with a U missed measured ones by 0.5 eV on average, and was about as often too wide as too narrow."], "caution": "Some of these results are doubtful; see the notes after them.", "values": {"magnetic_order": "antiferromagnetic", "kind_of_order_is_decided_in_this_method": true, "net_moment_μB_per_formula_unit": 0.0, "site_moments_μB": {"Mn": [2.48, -2.48], "O3": [0.04, -0.04]}, "with_spin_orbit": {"sizes_of_spin_moments_μB": {"Mn": 2.49}}, "without_it_on_the_same_k_points": {"sizes_of_spin_moments_μB": {"Mn": 2.48}}, "list_of_orders": [{"order": "the ground state's order (spins opposed in 3/4 of the Mn–Mn pairs at 5.04 Å, all at 5.35 Å and half at 6.86 Å)", "energy_meV_per_magnetic_atom": -5.5}, {"order": "spins opposed in none of the Mn–Mn pairs at 5.04 Å, all at 5.35 Å and all at 6.86 Å", "energy_meV_per_magnetic_atom": -5.1}, {"order": "spins opposed in 3/4 of the Mn–Mn pairs at 5.04 Å, half at 5.35 Å and all at 6.86 Å", "energy_meV_per_magnetic_atom": -4.1}, {"order": "spins opposed in 3/4 of the Mn–Mn pairs at 5.04 Å, half at 5.35 Å and none at 6.86 Å", "energy_meV_per_magnetic_atom": -3.6}, {"order": "parallel spins", "energy_meV_per_magnetic_atom": 0}]}, "structure": {"cell": {"a": 10.067, "b": 9.324, "c": 5.038, "beta": 97.16}, "sites": [["Mg", "4e", 0, 0.0781, 0.25], ["Mn", "4e", 0, 0.7344, 0.25], ["Au", "8f", 0.2338, 0.3436, 0.2454], ["O", "8f", 0.1022, 0.3986, 0.9401], ["O", "8f", 0.1052, 0.0966, 0.9257], ["O", "8f", 0.1147, 0.2289, 0.4701]], "relaxed_in": "r²SCAN+U (U = 1.7 eV on Mn)", "starting_structure": "a calculated one from the Alexandria database"}, "ground_state": {"method": "r²SCAN+U", "program": "dft", "energy_above_hull_meV_per_atom": 166}, "notes_on_the_results": {"notes": ["By their coarse meshes of k-points, the list's energies can be several meV off.", "Spins are opposed in 3/4 of the Mn–Mn pairs at 5.04 Å and in all at 5.35 Å. The spins form alternating (111) layers, 3.9 Å apart.", "This is the lowest state found from 11 collinear starts. The list's distances and energies, per Mn, are from rougher runs with fewer k-points, on the structure relaxed from parallel spins. With the full k-points, and relaxed only where that promised a gain, this state lies 5.5 meV per Mn below parallel spins. Relaxing this order promised next to no gain, so its structure is the one to which the parallel start relaxed. The list leaves out further states, from −2.7 up."]}}